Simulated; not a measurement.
{"formula": "Cd2FeSbO6", "space_group": "R3", "property": "band gap", "method": {"name": "HSE06, without phonons or spin–orbit coupling, but for the values that name the coupling", "program": "dft", "known_error": "In our tests on 44 magnetic insulators of 3d metals, HSE06 missed the measured gap, mostly an edge of absorption, by 0.7 eV on average, and was usually too wide."}, "notes": ["Whether the gap is direct is judged in the zone of the magnetic cell, which is twice as large as the crystal's primitive cell and folds its bands.", "Excitations within a partly filled d shell can absorb light far below this gap.", "That is with the moments along c, and is only an estimate, since a magnet's band edges may be other states in the two methods.", "The remaining notes are on the crystal's structure and ground state.", "r²SCAN+U can choose the wrong magnetic order, or give one to a crystal that really has none."], "values": {"band_gap_eV": 2.87, "gap_type": "direct", "least_direct_gap_eV": 2.87, "band_gap_with_spin_orbit_eV": 2.87, "sizes_of_the_largest_moments_within_atomic_spheres_μB": {"Fe": 4.03, "O": 0.11}}, "structure": {"cell": {"a": 5.355, "c": 14.949}, "sites": [["Cd", "3a", 0, 0, 0], ["Cd", "3a", 0, 0, 0.2687], ["Fe", "3a", 0, 0, 0.4789], ["Sb", "3a", 0, 0, 0.7892], ["O", "9b", 0.0103, 0.623, 0.0563], ["O", "9b", 0.0544, 0.3557, 0.5394]], "relaxed_in": "r²SCAN+U (U = 2.5 eV on Fe)", "starting_structure": "a calculated one, made by putting other elements into a structure from the Materials Project or the Crystallography Open Database and relaxing it with the learned potential PET-OMat"}, "ground_state": {"method": "r²SCAN+U", "program": "dft", "energy_above_hull_meV_per_atom": 0, "band_gap_eV": 1.86, "band_gap_with_spin_orbit_eV": 1.86, "magnetic_order": "antiferromagnetic"}, "notes_on_the_results": {"notes": ["Spin–orbit coupling doesn't change the gap in r²SCAN+U on this structure, and so is taken not to change HSE06's."]}, "run_times": {"this_property": ["HSE06 single point with band energies (20 atoms, 36 k-points, bands at 7 k-points, spin-polarised): 2.0 min on 16 vCPUs (Intel Xeon)."]}}